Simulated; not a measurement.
{"formula": "TbTaO4", "space_group": "C2/c", "property": "lattice thermal conductivity", "of": {"temperature_K": 300}, "method": {"name": "the phonons' Boltzmann equation with three-phonon, four-phonon and isotope scattering, and wave-like tunnelling between branches, on forces from r²SCAN", "program": "Our DFT code, phono3py 4.13 and FourPhonon 1.3, with our own scripts for the force constants", "known_error": "In our test of r²SCAN near 300 K on 44 crystals that are bonded in three dimensions, it lay typically 13% above single crystals' measured values and 50% above polycrystals', and one in ten was off by a factor of 2."}, "notes": ["The crystal is taken as perfectly ordered, and any mixing of its elements on one kind of site, as in a solid solution, would usually lower the conductivity, and greatly if their masses differ widely.", "The conductivity is a mean over directions, for the perfect lattice as it is at 0 K, whether or not that survives to this temperature.", "The force constants were fitted to the forces in 118 randomly displaced supercells, with Born charges found by perturbation theory in our DFT code with r²SCAN.", "The strongest bonds set the cubic forces' share, which says little of a loosely held atom.", "The carriers' medians are weighted by the heat that each mode carries, and that of the free path needn't be the product of the other two. These medians follow whichever modes still carry the heat, so more scattering can raise them.", "Branches are counted from the lowest at each wavevector.", "The phonons' mesh has 770 wavevectors, and a listed mode's share of the heat is that of all its equivalent wavevectors together. The modes nearest Γ also stand for the longer waves that the mesh misses, so their shares, and those of the lowest frequencies, depend on the mesh.", "Tunnelling between branches is in the conductivity, and is left out of the shares of the heat and of the medians.", "The 4f levels of Tb, which scatter phonons and hold heat in a real crystal, are left out.", "An element's sites are numbered in the order in which the structure lists them.", "Wavevectors q are in the reciprocal axes of the conventional cell. After ≡ comes the shortest equivalent one.", "Our tests of these vibrations against measurement had no crystal with a partly filled 4f shell in the core.", "The values leave out spin–orbit coupling.", "The remaining notes are on the crystal's structure and ground state.", "Tb is calculated as trivalent, with its 4f electrons held in the core, so their moment and levels are left out. Its PAW file is pslibrary's, regenerated with an added f projector that was set by agreement with VASP.", "Tb's filled 4f level can really lie above the anions' bands, and narrow the gap greatly.", "The gap in r²SCAN is usually too narrow, unless a real 4f level lies inside it.", "The ground state's values with spin–orbit coupling are our DFT code's without it, plus the changes that VASP finds in r²SCAN, since our DFT code can't add it with our PAW files that hold 4f electrons in the core."], "values": {"conductivity_W_per_m_K": 5.7, "conductivity_by_axis_W_per_m_K": {"a": 6.6, "b": 4.4, "c": 6.5}, "principal_conductivities_W_per_m_K": [4.4, 6.0, 6.7], "isotopically_pure_conductivity_W_per_m_K": 5.7, "conductivity_in_100_nm_grains_W_per_m_K": 4.1, "conductivity_by_axis_within_one_100_nm_grain_W_per_m_K": {"a": 4.9, "b": 3.0, "c": 4.8}, "frequency_below_which_heat_is_carried_in_100_nm_grains_cm-1": {"50%": 87, "90%": 362}, "percent_of_heat_by_the_lowest_three_branches_in_100_nm_grains": 57, "lattice_thermal_diffusivity_mm2_per_s": 2.2, "isochoric_heat_capacity_MJ_per_m3_K": 2.55, "heat_carriers": {"median_free_path_nm": 23, "median_speed_km_per_s": 2.7, "median_lifetime_ps": 7.5, "percent_of_heat_capacity_that_carries_half_the_heat": 1.1}, "frequency_below_which_heat_is_carried_cm-1": {"50%": 66, "90%": 277}, "percent_of_heat_by_frequency_cm-1": {"0 to 50": 36, "50 to 100": 32, "100 to 150": 14, "150 to 200": 5, "200 to 250": 3, "250 to 300": 2, "300 to 350": 2, "350 to 400": 2, "400 to 450": 1, "over 450": 4}, "percent_of_heat_by_branch": {"1": 17, "2": 27, "3": 24, "4": 2, "5": 3, "6": 4, "7 to 36": 23}, "modes_that_carry_the_most_heat": [{"branch": 3, "at": "q = (0, 0, 1/11)", "equivalent_wavevectors": 2, "frequency_cm-1": 45, "speed_km_per_s": 5.5, "lifetime_ps": 40, "percent_of_heat": 3.4}, {"branch": 3, "at": "q = (0, 1/5, 0)", "equivalent_wavevectors": 2, "frequency_cm-1": 32, "speed_km_per_s": 5.1, "lifetime_ps": 54, "percent_of_heat": 2.9}, {"branch": 2, "at": "q = (1/7, 0, −1/11)", "equivalent_wavevectors": 2, "frequency_cm-1": 25, "speed_km_per_s": 3.4, "lifetime_ps": 93, "percent_of_heat": 2.7}, {"branch": 3, "at": "q = (1/7, 0, 0)", "equivalent_wavevectors": 2, "frequency_cm-1": 51, "speed_km_per_s": 5.6, "lifetime_ps": 32, "percent_of_heat": 2.7}, {"branch": 2, "at": "q = (0, 0, 1/11)", "equivalent_wavevectors": 2, "frequency_cm-1": 24, "speed_km_per_s": 3.1, "lifetime_ps": 72, "percent_of_heat": 2.0}, {"branch": 1, "at": "q = (1/7, 1/5, −1/11)", "equivalent_wavevectors": 4, "frequency_cm-1": 28, "speed_km_per_s": 3.0, "lifetime_ps": 50, "percent_of_heat": 1.8}, {"branch": 3, "at": "q = (1/7, 1/5, 0)", "equivalent_wavevectors": 4, "frequency_cm-1": 57, "speed_km_per_s": 5.1, "lifetime_ps": 15, "percent_of_heat": 1.7}, {"branch": 3, "at": "q = (0, 1/5, 1/11)", "equivalent_wavevectors": 4, "frequency_cm-1": 53, "speed_km_per_s": 5.1, "lifetime_ps": 15, "percent_of_heat": 1.7}], "heat_capacity_weighted_anharmonic_linewidth_percent_of_frequency": 2.2, "cubic_forces_at_classical_thermal_displacements_percent_of_harmonic": 14, "four_phonon_percent_of_heat_carrying_phonons_scattering": 5, "tunnelling_percent_of_conductivity": 7}, "structure": {"cell": {"a": 7.01, "b": 10.995, "c": 5.07, "beta": 130.61}, "sites": [["Tb", "4e", 0, 0.1313, 0.25], ["Ta", "4e", 0, 0.6017, 0.25], ["O", "8f", 0.1564, 0.2905, 0.6602], ["O", "8f", 0.2421, 0.4686, 0.21]], "relaxed_in": "r²SCAN", "starting_structure": "a calculated one from the Materials Project"}, "ground_state": {"method": "r²SCAN", "program": "our DFT code", "energy_above_hull_meV_per_atom": 0, "magnetic_order_without_4f_moments": "none"}, "notes_on_the_results": {"notes": ["The direction of the lowest principal value lies along b.", "The conductivity would be 5% higher without four-phonon scattering, and 1% lower in the relaxation-time approximation.", "Our own correction for the longest sound waves, which phono3py's mesh samples poorly, gives 13% of the conductivity.", "The grains' walls are taken to scatter every phonon. The conductivity in grains includes 0.37 W/(m K) of tunnelling, which was calculated again with the walls' scattering added to the modes' widths. The values by axis within one grain include tunnelling.", "Tunnelling isn't calculated again for the mean values without four-phonon scattering and with one isotope of each element, but is held at 0.37 W/(m K).", "By the fitted force constants, the lowest optical mode at Γ is 108 cm⁻¹, moving the atoms mostly along b, with 57% of its kinetic energy on Ta, 32% on Tb and 10% on O; and the lowest mode of the waves that double the cell, at the zone-boundary point q = (1, 0, 0) ≡ (0, 1, 0), is 65 cm⁻¹, with 58% of its kinetic energy on Ta, 30% on Tb and 12% on O (11% on O2). A mode can be low because its atoms are heavy, so these shares needn't show which atom is held most loosely.", "A separate calculation of its harmonic spectrum, by frozen waves, found no imaginary mode at its own wavevectors."]}, "run_times": {"this_property": ["Drawing of randomly displaced supercells: 2 s on 4 vCPUs (AMD EPYC).", "Our DFT code, r²SCAN single point, 88 runs: from 10 s (36 atoms, 4 k-points) to 46 s (48 atoms, 2×2×2 k-mesh) on 4 vCPUs (Intel Xeon), summing to 41 min.", "Our DFT code, r²SCAN single point, 34 runs: from 6 s (60 atoms, 6 k-points) to 26 s (60 atoms, 12 k-points) on 16 vCPUs, summing to 6.8 min.", "Our DFT code, r²SCAN DFPT permittivity and Born charges with their ground state (12 atoms, 75 k-points, 144-point k-mesh for the field's response in a reduced basis, 672-point k-mesh for the sum of the electric susceptibility): 5.8 min on 4 vCPUs (Intel Xeon Platinum 8488C).", "phono3py and FourPhonon, phonon Boltzmann transport with three-phonon scattering and randomly sampled four-phonon processes, after a fit of force constants to given forces (12 atoms, 770 three-phonon q-points): 6.1 min on 16 vCPUs (AMD EPYC).", "Together these used 6.6 vCPU-hours."]}}